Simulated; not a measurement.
{"formula": "SrTiF6", "space_group": "R-3m", "property": "elastic stiffness", "method": {"name": "r²SCAN, from the stresses under strains of about 1% with the atoms relaxed, at 0 K", "program": "dft", "known_error": "In our tests of r²SCAN on semiconductors and insulators without moments, the bulk modulus was typically 6% from the measured one (167 crystals), and the shear modulus 4%, mostly too high (57)."}, "notes": ["The constants are the independent ones, in Voigt's notation, with x along a and y in the plane of a and b.", "The first three moduli are a polycrystal's, as Hill's means of Reuss's and Voigt's bounds, and they give the sound speeds and the Debye temperature. The hydrostatic bulk modulus is a single crystal's, in the limit of zero pressure. The minimum conductivity is Cahill's estimate of what vibrations alone would carry in the same solid fully disordered, at high temperature, and isn't the crystal's.", "An elastically stable crystal can still have unstable vibrations.", "The remaining notes are on the crystal's structure and ground state.", "The gap of a halide in r²SCAN is typically 25 to 35% too narrow, by our tests."], "structure": {"cell": {"a": 7.158, "c": 6.984}, "sites": [["Sr", "3a", 0, 0, 0], ["Ti", "3b", 0, 0, 0.5], ["F", "18h", 0.1197, 0.8803, 0.6623]], "relaxed_in": "r²SCAN", "starting_structure": "a calculated one from the Alexandria database"}, "values": {"bulk_modulus_GPa": 67.6, "shear_modulus_GPa": 23.8, "young_modulus_GPa": 63.9, "poisson_ratio": 0.34, "elastically_stable": true, "elastic_constants_GPa": {"C11": 102, "C12": 64.9, "C13": 35.6, "C33": 133, "C44": 21.8, "C14": 3.9}, "density_g_per_cm3": 4.01, "hydrostatic_bulk_modulus_GPa": 67.6, "bulk_modulus_bounds_GPa": [67.6, 67.6], "shear_modulus_bounds_GPa": [21.9, 25.7], "universal_anisotropy_index": 0.89, "bulk_over_shear_modulus": 2.84, "young_moduli_along_x_y_z_GPa": [57.2, 57.2, 117], "linear_compressibilities_along_x_y_z_per_TPa": [4.96, 4.96, 4.88], "longitudinal_sound_speed_km_per_s": 4.98, "transverse_sound_speed_km_per_s": 2.44, "mean_sound_speed_km_per_s": 2.74, "debye_temperature_K": 347, "minimum_lattice_thermal_conductivity_W_per_m_K": 1.0}, "ground_state": {"method": "r²SCAN", "program": "dft", "energy_above_hull_meV_per_atom": 0, "magnetic_order": "none"}, "run_times": {"this_property": ["r²SCAN relaxation in a fixed cell for the elastic constants, 5 runs (8 atoms, 160 k-points): from 4 s (1 step) to 11 s (5 steps) on 4 vCPUs (AMD EPYC), summing to 41 s."]}}